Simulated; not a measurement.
{"formula": "BaV8O21", "space_group": "P-1", "property": "point defect", "of": {"defect": "interstitial H"}, "method": {"name": "HSE06 supercell at one k-point, with the atoms held where r²SCAN left them after a search in PBEsol, and corrected for its size", "program": "VASP 6.6.1, with our DFT code for the band gap and the permittivities, and pydefect 0.10.1 for the correction", "known_error": "Hydrogen's levels were 0.09 eV from measured ones on average in eight semiconductors."}, "notes": ["Charges from +1 to −1 were calculated, in a supercell of 120 atoms whose images lie 9.2 Å apart. There, at one mean-value k-point, away from Γ, VASP relaxed eleven defect structures with PBEsol, and then, with r²SCAN, the best at each charge that the defect held. A relaxation stops, often at its first step in the second functional, once it is predicted to gain under 4 meV more in the first or 8 meV in the second, and that gain is counted. One that runs out of steps may have up to 50 meV left. The size correction (after Kumagai and Oba) uses a static permittivity of 13 to 31 by axis.", "But for a few atoms, the crystal's cell is nearly 2 copies of a smaller one. The smaller cell's bands and phonon branches are folded into this one's zone, so a gap may be direct, or a state or mode lie at Γ, only by that folding.", "Only its likeliest places were calculated, so a lower one may have been missed. Only the nearest neighbours are listed, so longer bonds may be left out.", "In such a compound of V, HSE06's gap may be too wide as well as too narrow, and the levels' depths err with it.", "The remaining notes are on the crystal's structure and ground state.", "The gap in r²SCAN is typically 20 to 30% too narrow, by our tests."], "caution": "Some of these results are doubtful; see the notes after them.", "values": {"host_band_gap_eV": 2.41, "stable_charges": [1, 0], "transition_levels": [{"charges": "+1/0", "above_valence_band_eV": null, "below_conduction_band_eV": null}]}, "structure": {"cell": {"a": 7.108, "b": 7.745, "c": 14.863, "alpha": 89.04, "beta": 89.86, "gamma": 76.87}, "sites": [["Ba", "2i", 0.2364, 0.053, 0.689], ["V", "2i", 0.0445, 0.8197, 0.9249], ["V", "2i", 0.083, 0.6637, 0.5214], ["V", "2i", 0.0712, 0.6195, 0.7293], ["V", "2i", 0.1568, 0.3772, 0.9275], ["V", "2i", 0.3426, 0.625, 0.0725], ["V", "2i", 0.4306, 0.3813, 0.269], ["V", "2i", 0.4117, 0.3397, 0.4762], ["V", "2i", 0.4553, 0.1803, 0.0753], ["O", "1a", 0, 0, 0], ["O", "1d", 0.5, 0, 0], ["O", "2i", 0.0249, 0.9098, 0.8264], ["O", "2i", 0.0319, 0.8154, 0.4455], ["O", "2i", 0.0639, 0.7698, 0.6242], ["O", "2i", 0.0959, 0.6111, 0.0335], ["O", "2i", 0.1071, 0.5716, 0.8587], ["O", "2i", 0.1423, 0.4236, 0.4667], ["O", "2i", 0.1325, 0.4251, 0.6878], ["O", "2i", 0.1727, 0.3335, 0.2611], ["O", "2i", 0.1913, 0.2344, 0.0492], ["O", "2i", 0.1931, 0.2236, 0.8555], ["O", "2i", 0.303, 0.7777, 0.1427], ["O", "2i", 0.3086, 0.765, 0.9514], ["O", "2i", 0.321, 0.6861, 0.7428], ["O", "2i", 0.3526, 0.5862, 0.523], ["O", "2i", 0.3907, 0.5706, 0.3123], ["O", "2i", 0.3927, 0.4274, 0.1408], ["O", "2i", 0.4026, 0.3872, 0.9652], ["O", "2i", 0.4324, 0.191, 0.5536], ["O", "2i", 0.4489, 0.2289, 0.3752], ["O", "2i", 0.4837, 0.0892, 0.1734]], "relaxed_in": "r²SCAN", "starting_structure": "a calculated one from the Materials Project"}, "ground_state": {"method": "r²SCAN", "program": "our DFT code", "energy_above_hull_meV_per_atom": 9, "magnetic_order": "none"}, "notes_on_the_results": {"notes": ["VASP then ran HSE06 on two of the defect's structures and on the perfect cell, with the atoms held. Those are the states that were stable in r²SCAN or might become so, and the hybrid hasn't tested any other charge. The valence-band top is the perfect cell's highest level, moved by r²SCAN's step from its k-point to the true top, and the gap of 2.4 eV is HSE06's by our DFT code.", "A carrier is widely spread in the hybrid. In so small a cell its exchange with itself and the size correction then make its level too deep, so that isn't settled.", "As the Fermi level rises through the gap, the defect's charge goes from +1 to 0. (+1/0) isn't settled, and came out 2.09 eV above the valence-band top and 0.32 eV below the conduction-band bottom. No negative state was found to be stable in the gap.", "Counting from the valence-band top, the study from r²SCAN's energies, in the same gap, has (+1/0) shallow, about 0.046 eV from the conduction-band bottom by a hydrogen-like model.", "At a charge of +1, it has 1 O at 0.98 Å. At a charge of 0, with one unpaired electron and 65% of the atoms' spin on eight V, it has 1 O at 0.99 Å.", "At a charge of 0, HSE06 leaves a force of 0.9 eV/Å, net of any in the perfect cell, on an atom, so that state might gain up to some tenths of an eV by relaxing. At a charge of 0 a carrier has a wide orbital, which in so small a cell gains up to 0.08 eV too much by exchange with itself, so it may be bound that much less."]}, "run_times": {"this_property": ["Our DFT code, r²SCAN single point (60 atoms, 18 k-points): 47 s on 4 vCPUs (Intel Xeon 6975P-C).", "Our DFT code, HSE06 single point (60 atoms, 12 k-points): 5.7 min on 32 vCPUs (Intel Xeon).", "Our DFT code, r²SCAN single point with band energies (60 atoms, 24 k-points, bands at 4 k-points): 18 s on 16 vCPUs (AMD EPYC).", "Our DFT code, r²SCAN DFPT Γ-point phonons, permittivity and Born charges with their ground state (60 atoms, 32 k-points, further k-points of its own for the field's response): 32 min on 16 vCPUs (AMD EPYC).", "pydefect, finite-size charge corrections, 15 runs: 2 to 4 s each on 4 vCPUs, summing to 39 s.", "Its runs, timed or not, include those on the perfect crystal, and the semilocal search for the defect's structures."]}}